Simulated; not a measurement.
{"formula": "LiMgIrO4", "space_group": "Imma", "property": "Mössbauer parameters", "of": {"nucleus": "193Ir"}, "method": {"name": "r²SCAN", "program": "dft", "known_error": "These runs use the DFT code's usual PAW data, as the ground state did."}, "notes": ["The hyperfine field rests on the calculated magnetic order, leaves out its orbital and dipolar parts, which can be as large, and isn't given as a value. It has hardly been tested at this nucleus, and may be several times off.", "Spin–orbit coupling is left out, which can move the gradients at and beside Ir. In our tests it moved some heavy elements' by next to nothing, and Bi's in Bi₂Se₃ by over half.", "The gradients are those of the magnetic state, whose order, uneven filling of the orbitals or slight distortion can give a site a gradient or an asymmetry that the structure's symmetry forbids.", "The gradient at Ir depends on how its open d shell is filled, which spin–orbit coupling, left out here, can change. In our tests on four salts of Fe with nearly degenerate d orbitals, the splittings were mostly 1.6 to 3 times too large.", "The remaining notes are on the crystal's structure and ground state.", "With spin–orbit coupling a gap in r²SCAN is usually too narrow, so it needn't be nearer the real one than the gap without.", "The magnetic orders were compared without spin–orbit coupling, which is strong on Ir, and can change which is lowest.", "r²SCAN can choose the wrong magnetic order, or give one to a crystal that really has none."], "caution": "The crystal's structure or ground state is in some doubt; see the notes after the results.", "values": {"sites": {"Ir": {"isomer_shift_mm_per_s": 0.18, "quadrupole_splitting_mm_per_s": -0.84, "Vzz_1e21_V_per_m2": -5.2, "asymmetry": 0.56, "Vzz_axis": "at 69° to its shortest bond (to O)", "contact_hyperfine_field_T": null}}}, "structure": {"cell": {"a": 5.998, "b": 6.164, "c": 8.308}, "sites": [["Li", "4e", 0, 0.25, 0.6379], ["Mg", "4c", 0.25, 0.25, 0.25], ["Ir", "4a", 0, 0, 0], ["O", "8h", 0, 0.0207, 0.2288], ["O", "8i", 0.217, 0.25, 1.0004]], "relaxed_in": "r²SCAN", "starting_structure": "a calculated one, made by putting other elements into a structure from the Materials Project or the Crystallography Open Database and relaxing it with the learned potential PET-OMat"}, "ground_state": {"method": "r²SCAN", "program": "dft", "energy_above_hull_meV_per_atom": 22, "magnetic_order": "antiferromagnetic"}, "notes_on_the_results": {"notes": ["The parameters are for atoms at rest. Velocities are for the γ ray of 73 keV. The splitting has the sign of eQVzz, for the ground level's tabulated quadrupole moment Q of +751 mb (Stone, IAEA, INDC(NDS)-0833, 2021).", "At Ir the calculation gives a contact hyperfine field of size 66.3 T.", "By Löwdin's projections in the DFT code, Ir's d orbitals hold 6.77 electrons, and dxy + dx²−y² − (dxz + dyz)/2 − dz² is −0.03, with z along the axis of Vzz. These counts move charge from anions to cations, so they compare only between sites with like neighbours, and to about 0.03 electron. A positive imbalance makes Vzz more positive, but uneven p orbitals, which aren't counted, often outweigh it.", "The isomer shift is against Ir metal, from the density at the nucleus by a straight line that is fitted to the measured shifts of 7 sites. So few sites make the known error itself unsure, and five of them are complex ions, which we calculated in salts of our own choice.", "The remaining notes are on the crystal's structure and ground state.", "Without a U, the gap in r²SCAN of a compound with moments on an open d shell can be several times too narrow.", "By the formula's charges, its Ir has four 5d electrons, and in an octahedron spin–orbit coupling usually leaves such an ion with no moment (J = 0). So the real crystal may well have no moments on Ir, and no order of them. In our tests K₂OsBr₆ and Ba₂YIrO₆ kept their moments even with the coupling, though both are really non-magnetic (Warzanowski et al., doi:10.1103/PhysRevB.108.125120, 2023; and Hammerath et al., arXiv:1707.06027, 2017)."]}, "run_times": {"this_property": ["r²SCAN single point with electric field gradients (28 atoms, 144 k-points, spin-polarised): 34 s on 4 vCPUs (Intel Xeon).", "r²SCAN single point (28 atoms, 144 k-points, spin-polarised): 97 s on 16 vCPUs (Intel Xeon).", "Together these used 28 vCPU-minutes."]}}